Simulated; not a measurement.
{"material": "amorphous Hf₇₃Si₂₇ oxide", "family": "amorphous high-κ oxides", "design": {"base": "Hf", "second": "Si", "second_percent": 27, "third": null, "third_percent": 0, "fourth": null, "fourth_percent": 0, "nitrogen": 0}, "nominal_atomic_percent": {"Hf": 24.33, "O": 66.67, "Si": 9.0}, "method": "One cell of this glass, which learned potentials quenched from the melt and DFT then relaxed. One cell's values scatter about the glass's. Springs kept the hot anions from pairing. So fast a quench leaves more disorder than a real glass has, and the composition may really crystallise or unmix. VASP then calculated the cells in r²SCAN+rVV10 at one k-point, without spin. A cell counts as relaxed if no force is over 0.15 eV/Å. A learned potential proposes how the ions follow a strain or a field, and directions in which it slides are pinned. That can leave one cell's modulus a fifth too high. The moduli are Voigt's averages, an upper bound. Neighbours are counted within 1.32 times the cation's usual distance to its three nearest anions, and their means are over the cations. The mean bond length averages each kind of bond's median. The formation energy is from the elements' crystals and molecules, whose runs had their own cutoff and k-meshes, with no correction. The electrons' responses are plain r²SCAN's. The spectrum is of independent electrons on a finer mesh, with the empty bands raised by HSE06's shift. Tauc's line is fitted where α is 30,000 to 200,000 per cm, and no gap is given where it ends well below the cells' lowest transitions. The index is at 633 nm, from ε∞ in a finite field, with that spectrum's dispersion.", "check_against_measurements": {"summary": "Against measurements on dense films and bulk glasses of oxides and oxynitrides, this method's mean error, and its root-mean-square error in a change, were: density 1% low and 5% (45 cases); Young's modulus 18% low and 21% (29 cases); index 1% high and 3% (34 cases); dielectric constant κ 3% low and 37% (76 cases); Tauc gap 13% low and 23% (31 cases, and 1 with no value). Over amorphous materials of all sorts, they were 1% high and 2% for 50 bond lengths, and 1% high and 13% for 53 coordination numbers. No formation energy or thermal conductivity was compared.", "properties": {"density": {"bar": "met", "least_change_taken_as_resolved": "12%"}, "Young's modulus": {"bar": "missed, with an error in a change of 21% (23% among films), against a bar of 11% and 64% for predicting no change", "least_change_taken_as_resolved": "26%"}, "refractive index": {"bar": "missed, with an error in a change of 4.1% among films, against a bar of 3.5% and 19% for predicting no change", "least_change_taken_as_resolved": "7%"}, "dielectric constant κ": {"bar": "missed, with an error in a change of 37% (45% among films), against a bar of 15% and 90% for predicting no change", "least_change_taken_as_resolved": "57%"}, "Tauc gap": {"bar": "missed, with an error in a change of 23%, against a bar of 9% and 39% for predicting no change", "least_change_taken_as_resolved": "26%"}, "mean bond length": {"bar": "missed, with an error in a change of 2.7% among films, against a bar of 2% and 22% for predicting no change", "least_change_taken_as_resolved": "4%"}, "mean coordination number": {"bar": "missed, with an error in a change of 13% (15% among films), against a bar of 10% and 69% for predicting no change", "least_change_taken_as_resolved": "17%"}}}, "atoms_in_the_cell": {"Hf": 25, "O": 68, "Si": 9}, "density_g_per_cm3": 7.296, "youngs_modulus_gpa": 115.003, "mean_coordination": 5.794, "mean_bond_length_angstrom": 2.033, "formation_energy_ev_per_atom": -3.469, "static_dielectric_constant": 13.046, "refractive_index": 1.91, "tauc_gap_ev": 5.714, "bulk_modulus_gpa": 94.78, "shear_modulus_gpa": 44.308, "electronic_dielectric_constant": 3.558, "hse06_gap_between_levels_at_gamma_ev": 5.321, "failures": [], "structure_from_the_learned_potential": {"cubic_cell_side_angstrom": 10.983, "positions_angstrom": {"Hf": [[6.446, 4.471, 2.146], [7.082, 7.381, 8.541], [5.023, 9.764, 9.594], [0.514, 2.955, 5.592], [7.604, 0.066, 6.495], [3.189, 0.64, 3.794], [6.844, 7.459, 0.937], [8.379, 10.219, 1.54], [8.614, 2.96, 8.041], [3.75, 3.78, 4.203], [0.516, 1.219, 2.272], [1.759, 8.614, 4.316], [4.863, 3.969, 7.736], [10.189, 8.383, 7.259], [4.236, 6.147, 10.34], [8.882, 5.513, 6.194], [1.465, 5.619, 7.082], [9.527, 6.979, 2.755], [9.765, 6.177, 10.08], [2.459, 9.586, 7.49], [4.283, 6.874, 6.433], [8.617, 1.928, 3.21], [10.332, 10.462, 4.768], [4.388, 1.333, 1.006], [8.614, 10.14, 9.473]], "O": [[3.055, 8.881, 9.32], [10.929, 1.02, 6.268], [2.961, 6.553, 8.301], [4.855, 10.901, 2.673], [0.712, 9.476, 6.094], [9.601, 3.531, 6.206], [9.788, 7.239, 0.722], [2.396, 2.212, 4.833], [6.816, 9.453, 8.37], [5.46, 5.738, 0.863], [1.649, 0.614, 8.251], [0.014, 5.636, 2.589], [4.195, 10.194, 0.457], [2.486, 6.916, 10.82], [5.094, 2.965, 5.704], [0.649, 6.247, 9.126], [7.697, 6.003, 2.057], [2.941, 9.364, 2.819], [9.986, 4.418, 10.873], [5.875, 0.839, 10.335], [4.169, 4.429, 9.494], [10.724, 8.54, 3.834], [7.198, 3.144, 3.976], [9.616, 10.59, 0.075], [8.055, 0.75, 8.343], [0.997, 8.473, 8.411], [2.396, 4.361, 2.845], [2.455, 1.064, 1.886], [8.188, 2.523, 10.362], [6.425, 3.062, 8.795], [5.042, 8.054, 4.978], [8.914, 6.0, 4.364], [8.35, 3.461, 1.79], [5.801, 2.958, 0.623], [10.713, 6.554, 6.593], [7.649, 6.472, 10.206], [1.067, 4.866, 4.978], [4.518, 8.872, 7.249], [10.677, 2.391, 3.667], [9.917, 0.018, 2.749], [3.348, 10.167, 5.396], [3.548, 5.017, 6.201], [5.252, 4.915, 3.615], [2.097, 6.848, 3.623], [5.251, 8.243, 1.873], [5.91, 10.605, 5.626], [9.182, 8.187, 9.027], [4.341, 2.307, 2.954], [6.988, 4.571, 6.316], [5.434, 7.785, 9.994], [7.457, 0.874, 2.05], [8.191, 7.273, 6.893], [1.205, 10.936, 3.894], [10.327, 10.407, 8.301], [8.91, 4.911, 8.378], [10.343, 2.068, 0.951], [8.583, 0.644, 4.791], [1.157, 3.752, 7.292], [5.574, 6.164, 7.833], [9.024, 9.619, 6.138], [8.056, 8.495, 2.43], [7.399, 2.111, 6.452], [3.975, 0.034, 8.334], [3.201, 1.639, 10.364], [2.433, 7.7, 6.13], [3.533, 2.525, 7.83], [10.345, 2.103, 8.604], [7.24, 9.405, 0.002]], "Si": [[6.535, 2.33, 10.263], [3.1, 1.353, 8.793], [9.267, 3.16, 0.481], [1.934, 7.425, 9.357], [0.027, 0.833, 7.911], [4.316, 9.505, 1.968], [6.668, 3.215, 5.5], [1.345, 5.435, 3.413], [4.827, 9.466, 5.716]]}}, "structure_relaxed_by_dft": {"cubic_cell_side_angstrom": 10.971, "positions_angstrom": {"Hf": [[6.417, 4.484, 2.146], [7.081, 7.378, 8.534], [5.043, 9.767, 9.596], [0.514, 2.959, 5.586], [7.596, 0.082, 6.48], [3.192, 0.634, 3.804], [6.852, 7.45, 0.931], [8.361, 10.218, 1.54], [8.606, 2.953, 8.037], [3.719, 3.783, 4.207], [0.519, 1.182, 2.274], [1.746, 8.591, 4.315], [4.876, 3.96, 7.706], [10.186, 8.369, 7.237], [4.246, 6.138, 10.288], [8.854, 5.51, 6.195], [1.471, 5.625, 7.075], [9.501, 6.983, 2.77], [9.756, 6.177, 10.055], [2.461, 9.586, 7.485], [4.288, 6.861, 6.42], [8.623, 1.95, 3.183], [10.318, 10.471, 4.773], [4.386, 1.33, 1.028], [8.628, 10.129, 9.463]], "O": [[3.056, 8.875, 9.31], [10.93, 1.021, 6.273], [2.98, 6.555, 8.285], [4.857, 10.882, 2.686], [0.715, 9.458, 6.086], [9.582, 3.532, 6.206], [9.725, 7.233, 0.724], [2.383, 2.202, 4.842], [6.824, 9.459, 8.355], [5.466, 5.73, 0.835], [1.66, 0.605, 8.246], [10.953, 5.613, 2.584], [4.197, 10.184, 0.465], [2.501, 6.907, 10.806], [5.074, 2.939, 5.673], [0.656, 6.246, 9.111], [7.667, 6.009, 2.089], [2.942, 9.363, 2.835], [9.986, 4.414, 10.853], [5.882, 0.826, 10.322], [4.178, 4.406, 9.465], [10.696, 8.523, 3.845], [7.189, 3.141, 3.963], [9.618, 10.589, 0.08], [8.082, 0.76, 8.326], [1.002, 8.462, 8.392], [2.377, 4.33, 2.811], [2.46, 1.045, 1.889], [8.179, 2.534, 10.35], [6.424, 3.05, 8.781], [5.045, 8.045, 4.967], [8.896, 5.978, 4.36], [8.308, 3.498, 1.782], [5.786, 2.956, 0.62], [10.693, 6.529, 6.581], [7.639, 6.457, 10.195], [1.093, 4.858, 4.957], [4.517, 8.853, 7.242], [10.679, 2.364, 3.683], [9.893, 0.0, 2.753], [3.335, 10.141, 5.408], [3.553, 5.0, 6.198], [5.218, 4.922, 3.627], [2.084, 6.839, 3.579], [5.249, 8.226, 1.862], [5.9, 10.604, 5.613], [9.177, 8.168, 9.015], [4.329, 2.299, 2.961], [6.947, 4.569, 6.308], [5.447, 7.79, 9.98], [7.443, 0.894, 2.033], [8.18, 7.281, 6.876], [1.201, 10.912, 3.889], [10.335, 10.384, 8.295], [8.876, 4.925, 8.375], [10.261, 2.067, 1.032], [8.585, 0.678, 4.788], [1.162, 3.754, 7.283], [5.564, 6.152, 7.849], [9.016, 9.627, 6.145], [8.04, 8.5, 2.441], [7.378, 2.118, 6.451], [3.985, 0.025, 8.33], [3.215, 1.635, 10.354], [2.426, 7.655, 6.105], [3.55, 2.504, 7.796], [10.345, 2.104, 8.608], [7.237, 9.399, 10.964]], "Si": [[6.525, 2.327, 10.251], [3.113, 1.352, 8.783], [9.239, 3.179, 0.489], [1.945, 7.429, 9.348], [0.035, 0.831, 7.915], [4.313, 9.485, 1.973], [6.646, 3.207, 5.479], [1.336, 5.42, 3.378], [4.827, 9.454, 5.713]]}}, "run_times": ["melt and quench on the learned potential PET-MAD-S 1.6, 4 runs (99 to 102 atoms): 4,210 to 7,754 s each on 4 vCPUs (AMD EPYC, Intel Xeon).", "r²SCAN+rVV10 relaxation in VASP, 6 runs (99 to 102 atoms): 311 to 1,944 s each on 16 vCPUs (AMD EPYC, Intel Xeon).", "r²SCAN response to a field in VASP, 4 runs (99 to 102 atoms): 719 to 2,258 s each on 16 vCPUs (AMD EPYC, Intel Xeon).", "r²SCAN+rVV10 force constants in VASP, 4 runs (99 to 102 atoms): 598 to 860 s each on 16 vCPUs (AMD EPYC, Intel Xeon).", "r²SCAN+rVV10 elastic constants in VASP, 5 runs (99 to 102 atoms): 877 to 1,392 s each on 16 vCPUs (AMD EPYC, Intel Xeon).", "HSE06 levels in VASP, 4 runs (99 to 102 atoms): 152 to 245 s each on 16 vCPUs (AMD EPYC, Intel Xeon).", "r²SCAN optical spectrum in VASP, 4 runs (99 to 102 atoms): 516 to 1,072 s each on 16 vCPUs (AMD EPYC, Intel Xeon).", "melt and quench on the learned potential PET-MAD-S 1.6 (with VASP's single points, to correct its pressure), 2 runs (99 atoms): 3,587 to 3,646 s each on 4 vCPUs (Intel Xeon).", "r²SCAN+rVV10 elastic constants in VASP, with no result: 1,846 s on 16 vCPUs (AMD EPYC)."]}